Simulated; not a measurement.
{"formula": "Fe", "space_group": "Im-3m", "property": "plasma frequency and Fermi velocity", "method": {"name": "r²SCAN", "program": "The DFT code and BoltzTraP2 26.3.1", "known_error": "In our tests on 28 metals, its plasma frequencies missed the measured ones by 13% in the median and were mostly too high, most of all in the magnets Fe and FeSn, at 1.7 and 2.6 times the measured."}, "notes": ["BoltzTraP2 interpolated the bands from 511 irreducible k-points. The sums over the Fermi surface are at 300 K, without spin–orbit coupling. The plasma frequency is Drude's, unscreened. All electrons are taken to have one mean free path λ, which isn't calculated. Correlations that make electrons heavier are left out.", "These are the figures of the magnetic order that is given, and can change much with that order.", "The remaining notes are on the crystal's structure and ground state.", "r²SCAN can give a metal moments that are too large, or that the real one lacks, and can choose the wrong order."], "caution": "The crystal's structure or ground state is in some doubt; see the notes after the results.", "structure": {"cell": {"a": 2.867}, "sites": [["Fe", "2a", 0, 0, 0]], "relaxed_in": "r²SCAN", "starting_structure": "a calculated one from the Alexandria database"}, "values": {"plasma_frequency_eV": 7.01, "rms_fermi_velocity_1e5_m_per_s": 5.52, "resistivity_times_mean_free_path_1e-16_ohm_m2": 6.55, "spin_polarisation_of_current_percent": 30}, "measured": ["The measured plasma energy is 4.09 eV, by Drude fit to optical constants (Ordal et al., Applied Optics, 1985).", "Measured: plasma energy 4.1 eV."], "ground_state": {"method": "r²SCAN", "program": "dft", "energy_above_hull_meV_per_atom": 0, "magnetic_order": "ferromagnetic"}, "notes_on_the_results": {"notes": ["The mean plasma frequency is 5.64 eV for the majority spin and 4.16 eV for the minority spin, which add in squares. In these sums the two spins have 0.13 and 0.60 states per eV and atom, with root-mean-square velocities of 10.7 and 3.60 × 10⁵ m/s. With one relaxation time, the current's spin polarisation is 30%, in favour of the majority spin.", "The remaining notes are on the crystal's structure and ground state.", "The crystal's relaxation moved far from the starting structure.", "The crystal's relaxation began in space group Fmm2 with 3 atoms in the primitive cell, and ended within 0.03 Å of the higher symmetry of space group Im-3m."]}, "run_times": {"this_property": ["r²SCAN single point with band energies, 3 runs (1 atom, 16,384 k-points, spin-polarised): from 11 s (bands at 220 k-points) to 13 s (bands at 511 k-points) on 4 vCPUs (Intel Xeon), summing to 35 s.", "BoltzTraP2, band interpolation and Boltzmann transport, 2 runs (1 atom, 4 bands): 6 s (220 irreducible k-points) and 8 s (511 irreducible k-points) on 4 vCPUs (AMD EPYC).", "Together these used 3.3 vCPU-minutes."]}}